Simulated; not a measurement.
{"formula": "Ni9IrZn2", "space_group": "P4/mmm", "property": "electric field gradients and quadrupole couplings", "method": {"name": "r²SCAN", "program": "our DFT code", "known_error": "These runs use our DFT code's usual PAW data, as the ground state did."}, "notes": ["The gradients are for atoms at rest. Vzz is the tensor's principal value of largest size. A coupling is the size of eQVzz/h, for the isotope's tabulated quadrupole moment Q (Stone, IAEA, INDC(NDS)-0833, 2021). A site's number counts its element's sites in the structure's order.", "Spin–orbit coupling is left out, which can move the gradients at and beside Ir. In our tests it moved some heavy elements' by next to nothing, and Bi's in Bi₂Se₃ by over half.", "The gradients are those of the magnetic state, whose order, uneven filling of the orbitals or slight distortion can give a site a gradient or an asymmetry that the structure's symmetry forbids. Where it makes a site's atoms differ, the largest is given. An NQR line leaves out the hyperfine field of that order, which would split it.", "The remaining notes are on the crystal's structure and ground state.", "The magnetic orders were compared without spin–orbit coupling, which is strong on Ir, and can change which is lowest.", "r²SCAN can give a metal moments that are too large, or that the real one lacks, and can choose the wrong order."], "caution": "Some of these results are doubtful; see the notes after them.", "values": {"sites": {"Ni1": {"Vzz_1e21_V_per_m2": 0.51, "asymmetry": 0.0, "isotope": "61Ni", "quadrupole_coupling_size_MHz": 2.0, "highest_NQR_line_MHz": 1.0}, "Ni2": {"Vzz_1e21_V_per_m2": 0.6, "asymmetry": 0.54, "isotope": "61Ni", "quadrupole_coupling_size_MHz": 2.34, "highest_NQR_line_MHz": 1.23}, "Ni3": {"Vzz_1e21_V_per_m2": 0.83, "asymmetry": 0.0, "isotope": "61Ni", "quadrupole_coupling_size_MHz": 3.24, "highest_NQR_line_MHz": 1.62}, "Ni4": {"Vzz_1e21_V_per_m2": 0.56, "asymmetry": 0.23, "isotope": "61Ni", "quadrupole_coupling_size_MHz": 2.18, "highest_NQR_line_MHz": 1.1}, "Ir": {"Vzz_1e21_V_per_m2": -2.54, "asymmetry": 0.0, "Vzz_axis": "along c", "isotope": "191Ir", "quadrupole_coupling_size_MHz": 50.2, "highest_NQR_line_MHz": 25.1}, "Zn": {"Vzz_1e21_V_per_m2": 0.38, "asymmetry": 0.0, "isotope": "67Zn", "quadrupole_coupling_size_MHz": 1.11, "highest_NQR_line_MHz": 0.333}}}, "structure": {"cell": {"a": 3.567, "c": 10.571}, "sites": [["Ni", "1a", 0, 0, 0], ["Ni", "2e", 0, 0.5, 0.5], ["Ni", "2g", 0, 0, 0.3347], ["Ni", "4i", 0, 0.5, 0.1691], ["Ir", "1c", 0.5, 0.5, 0], ["Zn", "2h", 0.5, 0.5, 0.3371]], "relaxed_in": "r²SCAN", "starting_structure": "a calculated one from the Alexandria database"}, "ground_state": {"method": "r²SCAN", "program": "our DFT code", "energy_above_hull_meV_per_atom": 12, "magnetic_order": "ferromagnetic", "kind_of_order_is_decided_in_this_method": false}, "notes_on_the_results": {"notes": ["At Ir, a coarser mesh of k-points changes the gradient by 10%.", "By Löwdin's projections in our DFT code, Ir's d orbitals hold 8.10 electrons, and dxy + dx²−y² − (dxz + dyz)/2 − dz² is −0.01, with z along the axis of Vzz. These counts move charge from anions to cations, so they compare only between sites with like neighbours, and to about 0.03 electron. A positive imbalance makes Vzz more positive, but uneven p orbitals, which aren't counted, often outweigh it.", "The gradient at Ir is less sure than the known error says.", "The gradient at Ni1, Ni2, Ni3 and Ni4 is less sure than the known error says. In our repeats of gradients over 0.3 × 10²¹ V/m² that passed our other checks, our DFT code's and VASP's sizes differed by over a quarter at 17 of 48 sites of Ni, against 4% of the sites of most other elements.", "At Ni1, Ni2, Ni3, Ni4 and Zn, a coarser mesh of k-points may change the gradient by up to a quarter, or by 0.04 × 10²¹ V/m² where it is small.", "The remaining notes are on the crystal's structure and ground state.", "The magnetic order is undecided, since the lowest states are too close to rank with confidence."]}, "run_times": {"this_property": ["Our DFT code, r²SCAN single point with electric field gradients (12 atoms, 1,296 k-points, spin-polarised): 6.5 min on 4 vCPUs (Intel Xeon).", "Our DFT code, r²SCAN single point with electric field gradients on a coarser k-mesh as a check (12 atoms, 726 k-points, spin-polarised): 3.4 min on 4 vCPUs (Intel Xeon).", "Our DFT code, r²SCAN single point (12 atoms, 784 k-points, spin-polarised): 47 s on 16 vCPUs (AMD EPYC).", "Together these used 52 vCPU-minutes."]}}